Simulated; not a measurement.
{"formula": "Y5Ir2O12", "space_group": "C2/m", "property": "vacancy", "of": {"defect": "Y vacancy", "site": ["Y", "4i", 0.3073, 0, 0.6694], "charge": 0}, "method": {"name": "r²SCAN supercell, relaxed in a fixed cell", "program": "dft", "known_error": "In 25 pure metals the vacancy's energy was 0.3 eV from the measured one on average and up to 1.1 eV off, and five vacancies other than O's in compounds with a gap were 0.2 to 1.1 eV too low; no alloy or metallic compound was checked, and of magnetic compounds only two oxides, whose O vacancies were 0.3 and 0.9 eV too high."}, "notes": ["It is in an antiferromagnetic supercell of 114 atoms that repeats every 11.1 Å.", "In the compound the chemical potential of Y is at most its element's, and wherever it is lower, the vacancy costs less by as much.", "Only the neutral defect was calculated, though in a crystal with a gap a charged one may cost less.", "An element's sites are numbered in the order in which the structure lists them.", "The values leave out spin–orbit coupling.", "The remaining notes are on the crystal's structure and ground state.", "The magnetic orders were compared without spin–orbit coupling, which is strong on Ir, and can change which is lowest.", "r²SCAN can choose the wrong magnetic order, or give one to a crystal that really has none."], "caution": "Some of these results are doubtful; see the notes after them.", "structure": {"cell": {"a": 12.3, "b": 5.955, "c": 7.185, "beta": 107.09}, "sites": [["Y", "2a", 0, 0, 0], ["Y", "4i", 0.3008, 0, 0.1388], ["Y", "4i", 0.3073, 0, 0.6694], ["Ir", "4h", 0, 0.2477, 0.5], ["O", "4i", 0.0001, 0, 0.32], ["O", "4i", 0.4999, 0, 0.6863], ["O", "8j", 0.152, 0.2492, 0.0735], ["O", "8j", 0.1656, 0.2655, 0.5844]], "relaxed_in": "r²SCAN", "starting_structure": "a calculated one from the Alexandria database"}, "values": {"formation_energy_with_its_atom_put_in_its_element_eV": 10.43, "the_same_with_no_atom_moved_eV": 12.62, "element_as": "hcp Y (space group P6_3/mmc, ferromagnetic in r²SCAN, unlike the real metal; the moments lower that metal by about 40 meV per Y atom)", "change_of_net_moment_muB": 1.0}, "ground_state": {"method": "r²SCAN", "program": "dft", "energy_above_hull_meV_per_atom": 9, "magnetic_order": "antiferromagnetic"}, "notes_on_the_results": {"notes": ["Those differ slightly, which adds to the error of any difference between the runs, and can by itself fail a check.", "Of the sites that DFT relaxed, the cheapest is Y3.", "Relaxing moves the nearest atoms: 7 O by 0.04 to 0.39 Å outwards.", "The crystal's gap in r²SCAN is 0.25 eV, and the vacancy leaves 3.0 empty states in it, about 0.1 eV above the valence band.", "A learned potential (PET-OMat) gave DFT its first guesses, and found no other low minimum by pushing the atoms around this vacancy. From the undistorted crystal, DFT reached the same energy. 23 further starting structures for DFT had a new bond between two of the vacancy's anions, or one anion moved into the empty site. Those that finished gave no clearly lower form. Also relaxed: Y2 from its first guess, 0.54 eV higher (its largest move is O's 0.32 Å); Y2 from a starting structure with an anion in the empty site, 0.56 eV higher (its largest move is O's 0.33 Å); Y1 from its first guess, 0.94 eV higher (its largest move is O's 0.38 Å); Y1 from a starting structure with bonded anions, 3.48 eV higher; Y1 from a starting structure with bonded anions, 3.53 eV higher; Y3 from a starting structure with bonded anions, 3.59 eV higher; Y1 from a starting structure with bonded anions, 3.82 eV higher; Y2 from a starting structure with bonded anions, 4.14 eV higher; Y2 from a starting structure with bonded anions, 4.17 eV higher. The calculation didn't finish for a second starting structure for Y3, a second starting structure for Y2 and a second starting structure for Y1, which might be lower.", "The remaining notes are on the crystal's structure and ground state.", "The ground state's band edges weren't searched for again with spin–orbit coupling, so its gap with that may be too wide.", "Without a U, the gap in r²SCAN of a compound with moments on an open d shell can be several times too narrow."]}, "run_times": {"this_property": ["The learned potential PET-OMat, relaxations of a supercell with a vacancy (113 atoms, 3 defect positions): 4.2 min on 16 vCPUs (AMD EPYC).", "r²SCAN relaxation in a fixed cell, 30 runs (8 k-points, spin-polarised): from 1.8 min (113 atoms, 10 steps) to 19 min (113 atoms, 18 steps) on 16 vCPUs, summing to 4.1 h.", "r²SCAN single point, 46 runs (113 atoms, spin-polarised): from 51 s (8 k-points) to 15 min (36 k-points) on 16 vCPUs, summing to 1.9 h.", "r²SCAN single point (38 atoms, 108 k-points, spin-polarised): 67 s on 16 vCPUs (AMD EPYC).", "r²SCAN single point (38 atoms, 24 k-points, spin-polarised): 72 s on 4 vCPUs (AMD EPYC).", "r²SCAN relaxation in a fixed cell, with its SCF unconverged, 4 runs (113 atoms, 8 k-points, spin-polarised): from 14 min to 61 min (3 steps) on 16 vCPUs, summing to 2.7 h.", "r²SCAN relaxation in a fixed cell (113 atoms, 8 k-points, spin-polarised, 13 steps): 3.9 h on 32 vCPUs (Intel Xeon).", "r²SCAN relaxation in a fixed cell, unfinished, 3 runs (113 atoms, 8 k-points, spin-polarised): 5.0 h each on 32 vCPUs (Intel Xeon), summing to 15 h.", "Together these used 744 vCPU-hours.", "Its runs, timed or not, include those on the perfect crystal, but not any shared ones behind its element's energy."]}}